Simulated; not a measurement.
{"formula": "La12Ni6Ge", "space_group": "Im-3", "property": "orbital make-up of the electronic states", "method": {"name": "r²SCAN, with Löwdin's projections of the states", "program": "our DFT code", "known_error": "In our tests on 61 crystals, our DFT code and VASP agreed within 0.05 eV on a centre and 1 point on a share nine times in ten, but another choice of orbitals often changes a share by 10 to 60% of itself, and typically moves a centre by 0.1 eV, or by 0.3 for an early metal's d and 0.7 for a metal's p."}, "notes": ["Our DFT code projects the states on free atoms' orbitals, made orthogonal by Löwdin's method, and our own script averages over energy, so counts and shares are approximate.", "A shell's centre is the mean energy of the middle 80% of its filled states, over all its element's atoms, and its marks are the means around their 10% and 90% points. Its count includes its share of the bonds, so a formally empty shell has one too.", "Energies are from the Fermi level, and states are counted down to −12 eV, or −17 for La 5d, Ge 4s and Ge 4p. A shell may have gaps between its marks, so its centre is a mean and needn't be a level. Weight in a distant band can pull a mark far out, and the centre too.", "Densities of states are of both spins, and are converged to about 5%, except beside narrow peaks and in dips. Those at the Fermi level are averaged over about 0.1 eV, so beside a steep edge they take in its tail.", "The rest of the states lies in shells that aren't named, such as most elements' outer s, or in no orbital, as between the atoms. Most metals' empty p shells aren't projected on, so their neighbours' counts and shares take in part of that weight.", "The d shell of La is wide enough to take in part of the neighbours' states, so its weight in the filled states and at the Fermi level can be too high.", "The f shell of La is empty in the free atom, so its count is mixed in from other states, and its weight in the filled states and at the Fermi level depends much on the projection."], "structure": {"cell": {"a": 10.149}, "sites": [["La", "24g", 0, 0.1793, 0.3093], ["Ni", "12e", 0.1265, 0, 0.5], ["Ge", "2a", 0, 0, 0]], "relaxed_in": "r²SCAN", "starting_structure": "a calculated one from the Alexandria database"}, "values": {"filled_shells": {"La 5d": {"electrons_per_atom": 2.3, "centre_eV": -1.67, "lower_mark_eV": -3.2, "upper_mark_eV": -0.3}, "La 4f": {"electrons_per_atom": 0.2, "centre_eV": -1.47, "lower_mark_eV": -2.7, "upper_mark_eV": -0.2}, "Ni 3d": {"electrons_per_atom": 8.8, "centre_eV": -2.15, "lower_mark_eV": -2.7, "upper_mark_eV": -1.4}, "Ge 4s": {"electrons_per_atom": 1.5, "centre_eV": -7.95, "lower_mark_eV": -8.0, "upper_mark_eV": -6.9}, "Ge 4p": {"electrons_per_atom": 3.0, "centre_eV": -1.76, "lower_mark_eV": -2.7, "upper_mark_eV": -0.8}}, "states_at_the_fermi_level_per_eV_per_atom": 1.06, "mean_states_per_eV_per_atom_in_ranges_from_the_fermi_level": {"−1.5 to 0 eV": 0.88, "−0.3 to 0 eV": 0.72, "0 to 0.3 eV": 1.23, "0 to 1.5 eV": 1.28}, "shares_at_the_fermi_level_percent": {"La 5d": 66, "Ni 3d": 8, "La 4f": 7, "Ge 4p": 2, "the rest": 16}, "states_at_the_fermi_level_per_eV_per_atom_of_its_element": {"La 5d": 1.11, "La 4f": 0.12, "Ni 3d": 0.28, "Ge 4s": 0.05, "Ge 4p": 0.43}}, "ground_state": {"method": "r²SCAN", "program": "our DFT code", "energy_above_hull_meV_per_atom": 26, "magnetic_order": "none"}, "notes_on_the_results": {"notes": ["Within 1.5 eV of the Fermi level the density of states, per eV and atom and averaged over about 0.1 eV, is highest (1.72) at the upper end of that range. Within 1.5 eV of the Fermi level it is lowest (0.55) at −0.30 eV."]}, "run_times": {"this_property": ["Our DFT code, r²SCAN single point with density of states (19 atoms, 5×5×5 k-mesh, 9×9×9 k-mesh for the density of states): 69 s on 16 vCPUs (Intel Xeon)."]}}